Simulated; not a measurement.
{"formula": "LuN", "space_group": "Fm-3m", "property": "relaxed structure and ground state", "method": {"name": "PBEsol", "program": "VASP 6.6.1", "in_general": "The crystal is relaxed with density functional theory in VASP, a plane-wave PAW code, using PBEsol, a GGA functional, with spin. DFT starts from a learned potential's guess (PET-MAD or PET-OMat) where that lies near the starting structure, and from the starting structure too where the guess goes far. A few collinear magnetic orders are tried wherever a moment survives, and the relaxation keeps the starting symmetry unless such an order lowers it. All this is at 0 K, for perfectly ordered crystals, without zero-point energy, spin–orbit coupling, a Hubbard U or long-range dispersion forces. VASP gives the energies, forces and stresses, and our own optimiser moves the atoms and the cell, with the stress corrected for the finite cutoff."}, "values": {"volume_Å3_per_atom": 13.07, "density_g_per_cm3": 12.0, "formation_energy_eV_per_atom": -1.927, "band_gap_eV": 0.0, "magnetic_order": "none"}, "structure": {"cell": {"a": 4.711}, "sites": [["Lu", "4a", 0, 0, 0], ["N", "4b", 0.5, 0.5, 0.5]], "relaxed_in": "PBEsol", "starting_structure": "a measured one from the Crystallography Open Database", "before_relaxation": {"space_group": "Fm-3m", "cell": {"a": 4.766}, "sites": [["Lu", "4a", 0, 0, 0], ["N", "4b", 0.5, 0.5, 0.5]]}}, "measured": ["Measured at an unlisted temperature: a = 4.766 Å (Wyckoff, Crystal Structures, volume 1, 1963; COD 9008670). The relaxed volume is 3.4% smaller."], "notes_on_the_results": {"notes": ["Relaxed LuN: space group Fm-3m, 2 atoms in the primitive cell, 13.07 Å³ per atom, 12.00 g/cm³", "Neighbours: Lu has 6 N at 2.36 Å and 12 Lu at 3.33 Å [LuN₆ octahedron]. N has 6 Lu at 2.36 Å.", "Formation energy: −1.927 eV per atom, from hcp Lu (space group P6_3/mmc) and N₂ molecules.", "Magnetism: no moments. No lower state came from starting with parallel spins.", "Band gap (PBEsol): none, as the valence and conduction bands overlap, by at least 0.32 eV. The density of states at the Fermi level, averaged over about 0.1 eV, is 0.04 per eV per atom."]}, "run_times": {"this_calculation": ["VASP, PBEsol single point, 3 runs (2 atoms, light settings): from 9 s (6×6×6 k-mesh, spin-polarised) to 16 s (12×12×12 k-mesh, spin-polarised) on 16 vCPUs, summing to 34 s.", "The learned potential PET-OMat, finite-difference Hessian to precondition DFT's relaxation, 2 runs (2 atoms): 8 to 10 s each on 4 vCPUs (Intel Xeon).", "VASP, PBEsol relaxation, 2 runs (2 atoms, 3 steps): 30 s (16×16×16 k-mesh) and 33 s (12×12×12 k-mesh) on 16 vCPUs (AMD EPYC).", "VASP, PBEsol single point with band energies (2 atoms, 12×12×12 k-mesh, bands at 619 k-points): 30 s on 16 vCPUs (AMD EPYC).", "Together these used 35 vCPU-minutes."]}}